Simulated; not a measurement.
{"formula": "VO(SeO3)·H2O", "space_group": "P-1", "property": "band gap", "method": {"name": "HSE06, without phonons or spin–orbit coupling", "program": "dft", "known_error": "In our tests on seven magnetic oxides of Ti or V, HSE06's gap was 0.9 to 2.2 eV wider than the measured one."}, "notes": ["Whether the gap is direct is judged in the zone of the magnetic cell, which is twice as large as the crystal's primitive cell and folds its bands.", "Excitations within a partly filled d shell can absorb light far below this gap.", "The remaining notes are on the crystal's structure and ground state.", "r²SCAN+U+rVV10 can choose the wrong magnetic order, or give one to a crystal that really has none.", "A U can give moments to a compound with one d electron that really has none, as it does the metal SrVO₃, and VO₂, whose ions really pair."], "caution": "The crystal's structure or ground state is in some doubt; see the notes after the results.", "structure": {"cell": {"a": 5.813, "b": 6.063, "c": 6.291, "alpha": 93.62, "beta": 101.24, "gamma": 116.15}, "sites": [["V", "2i", 0.2273, 0.2092, 0.1891], ["H", "2i", 0.312, 0.7973, 0.0496], ["H", "2i", 0.4777, 0.8892, 0.2939], ["Se", "2i", 0.1522, 0.308, 0.6596], ["O", "2i", 0.1105, 0.4016, 0.2103], ["O", "2i", 0.1273, 0.1111, 0.8585], ["O", "2i", 0.307, 0.1918, 0.5129], ["O", "2i", 0.3611, 0.92, 0.1788], ["O", "2i", 0.3976, 0.5776, 0.8065]], "relaxed_in": "r²SCAN+U+rVV10 (U = 1 eV on V)", "starting_structure": "a calculated one from the Materials Project"}, "values": {"band_gap_eV": 3.74, "gap_type": "indirect, but nearly direct", "least_direct_gap_eV": 3.76, "sizes_of_the_largest_moments_within_atomic_spheres_μB": {"V": 0.71, "O": 0.12}}, "ground_state": {"method": "r²SCAN+U+rVV10", "program": "dft", "energy_above_hull_meV_per_atom": 7, "band_gap_eV": 2.19, "magnetic_order": "antiferromagnetic", "kind_of_order_is_decided_in_this_method": false}, "notes_on_the_results": {"notes": ["The remaining notes are on the crystal's structure and ground state.", "The magnetic order is undecided, since the lowest states are too close to rank with confidence.", "The gap depends on the order: in r²SCAN+U+rVV10 and on the same k-points, another state, with a net moment of 1.0 μB per formula unit, has a gap that is 0.19 eV narrower."]}, "run_times": {"this_property": ["HSE06 single point with band energies (36 atoms, 24 k-points, bands at 2 k-points, spin-polarised): 9.8 min on 16 vCPUs (Intel Xeon)."]}}